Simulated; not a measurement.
{"formula": "Ba3Bi2Se6", "space_group": "C2/m", "property": "point defect", "of": {"defect": "Bi vacancy", "site": ["Bi", "4i", 0.3663, 0, 0.4498]}, "method": {"name": "HSE06 supercell at one k-point, with the atoms held where r²SCAN+rVV10 left them after a search in PBEsol, and corrected for its size", "program": "VASP 6.6.1, with our DFT code for the band gap and the permittivities, and pydefect 0.10.1 for the correction"}, "notes": ["Only the nearest neighbours are listed, so longer bonds may be left out.", "The remaining notes are on the crystal's structure and ground state.", "The ground state's band edges weren't searched for again with spin–orbit coupling, so its gap with that may be too wide. The ground state's two gaps alone don't show whether spin–orbit coupling has inverted the bands.", "Without spin–orbit coupling, the gap in r²SCAN+rVV10 of a compound of Pb, Bi or Po can be far wider than the real one, as it is in PbTe and Bi₂Te₃.", "With spin–orbit coupling a gap in r²SCAN+rVV10 is usually too narrow, unless the bands are inverted, so it needn't be nearer the real one than the gap without."], "caution": "Some of these results are doubtful; see the notes after them.", "values": {"host_band_gap_eV": 1.24, "stable_charges": [1, -1, -3], "transition_levels": [{"charges": "+1/-1", "above_valence_band_eV": null, "below_conduction_band_eV": null}, {"charges": "-1/-3", "above_valence_band_eV": null, "below_conduction_band_eV": null}]}, "structure": {"cell": {"a": 14.861, "b": 4.388, "c": 22.179, "beta": 92.66}, "sites": [["Ba", "4i", 0.0943, 0, 0.3674], ["Ba", "4i", 0.1573, 0, 0.7623], ["Ba", "4i", 0.3656, 0, 0.0455], ["Bi", "4i", 0.1001, 0, 0.1372], ["Bi", "4i", 0.3663, 0, 0.4498], ["Se", "2a", 0, 0, 0], ["Se", "2c", 0, 0, 0.5], ["Se", "4i", 0.1896, 0, 0.2462], ["Se", "4i", 0.256, 0, 0.5797], ["Se", "4i", 0.275, 0, 0.9042], ["Se", "4i", 0.4383, 0, 0.34], ["Se", "4i", 0.4789, 0, 0.1719]], "relaxed_in": "r²SCAN+rVV10", "starting_structure": "a calculated one from the Open Quantum Materials Database"}, "ground_state": {"method": "r²SCAN+rVV10", "program": "our DFT code", "energy_above_hull_meV_per_atom": 50, "magnetic_order": "none"}, "notes_on_the_results": {"notes": ["Charges from +1 to −3 were calculated, in a supercell of 66 atoms whose images lie 9.9 Å apart. There, at one mean-value k-point, away from Γ, VASP relaxed 36 defect structures with PBEsol, and then, with r²SCAN+rVV10, the best at each charge that the defect held. A relaxation stops, often at its first step in the second functional, once it is predicted to gain under 4 meV more in the first or 8 meV in the second, and that gain is counted. One that runs out of steps may have up to 50 meV left. The size correction (after Kumagai and Oba) uses a static permittivity taken as 21 to over 200 by axis. In our DFT code's perturbation theory with r²SCAN a polar vibration is too near zero in frequency to fix the permittivity, and that vibration is taken as real and very soft. Of two sites it is on the one that is lowest at a charge of −3, by 1.36 eV in PBEsol. Its other charges were started only there, and on another site its levels may differ.", "VASP then ran HSE06 on six of the defect's structures and on the perfect cell, with the atoms held. Those are the states that were stable in r²SCAN or might become so, and the hybrid hasn't tested any other charge. The valence-band top is the perfect cell's highest level, moved by r²SCAN's step from its k-point to the true top, and the gap of 1.2 eV is HSE06's by our DFT code. These values leave out spin–orbit coupling, which narrows the ground state's gap by 0.31 eV.", "A hybrid can put a charge's structures and spins in another order than r²SCAN+rVV10 does, and tends to favour bonds between anions. So any other one that r²SCAN+rVV10 had relaxed was to be repeated too, if by r²SCAN+rVV10's differences of energy it would come within 0.2 eV of being stable in HSE06, or within 0.8 eV where it has more such bonds than r²SCAN+rVV10's choice. That added two runs, at a charge of +1 and 0, but none of them changes the stable states.", "As the Fermi level rises through the gap, the defect's charge goes from +1 to −1, then −3.", "At a charge of −3, its 5 nearest Se (at first 2.70 to 3.13 Å away) move by up to 0.2 Å outwards. At a charge of −1, one Se atom nearby moves 1.3 Å away from the site, and then has 1 Se at 2.37 Å. At a charge of +1, one Se atom nearby moves 1.3 Å away from the site, and then has 1 Se at 2.38 Å, while 2 other Se atoms move 0.8 to 1.2 Å towards the site, and 4 atoms have between them formed 2 Se–Se bonds of 2.39 Å.", "At a charge of −1 or above, the vacancy's holes can bond the anions around it in many ways. So further starting structures brought those anions together, or moved one towards the empty site. The most promising new structures, if any, were also relaxed in r²SCAN+rVV10, and count where it finds them clearly lower. A still lower one isn't ruled out. That near the conduction-band bottom, and at so high a charge, (−1/−3) may not lie in the gap at all, given the error of the correction for the cell's size.", "At one or more charges, the potentials at the distant atoms, on which the correction for the supercell's size is aligned, disagree among themselves. So that correction is unusually uncertain there, and the values that it's likeliest to spoil aren't given."], "on_the_method": {"known_error": "This sort of defect wasn't checked systematically, but donors' levels deeper than 0.1 eV were 0.3 eV from measured ones on average, and anion vacancies' 0.5 eV."}}, "run_times": {"this_property": ["Our DFT code, r²SCAN single point, 2 runs (22 atoms): 29 s (20 k-points) and 39 s (54 k-points) on 4 vCPUs (Intel Xeon).", "Our DFT code, r²SCAN single point with band energies (22 atoms, 40 k-points, bands at 55 k-points): 36 s on 16 vCPUs (AMD EPYC).", "Our DFT code, r²SCAN single point with band energies (22 atoms, 40 k-points, bands at 36 k-points): 58 s on 4 vCPUs (Intel Xeon 6975P-C).", "Our DFT code, HSE06 single point with band energies (22 atoms, 20 k-points, bands at 4 k-points): 8.6 min on 32 vCPUs (Intel Xeon).", "Our DFT code, r²SCAN single point with band energies (22 atoms, 40 k-points, bands at 4 k-points): 25 s on 16 vCPUs (Intel Xeon).", "Our DFT code, r²SCAN DFPT Γ-point phonons, permittivity and Born charges with their ground state (22 atoms, 40 k-points, further k-points of its own for the field's response): 9.7 min on 16 vCPUs (Intel Xeon).", "Our DFT code, r²SCAN DFPT Γ-point phonons with their ground state (22 atoms, 144 k-points): 19 min on 16 vCPUs (Intel Xeon).", "pydefect, finite-size charge corrections, 52 runs: 2 to 17 s each on 4 vCPUs, summing to 3.3 min.", "Its runs, timed or not, include those on the perfect crystal, and the semilocal search for the defect's structures."]}}